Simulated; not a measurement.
{"formula": "PbSn2Br6", "space_group": "R-3m", "property": "electric field gradients and quadrupole couplings", "method": {"name": "r²SCAN+rVV10", "program": "dft", "known_error": "In our tests on 74 crystals, 83 quadrupole couplings of various elements lay typically 10% from the measured ones, and within 25% four times in five, though small ones can be far off."}, "notes": ["The gradients are for atoms at rest. Vzz is the tensor's principal value of largest size. A coupling is the size of eQVzz/h, for the isotope's tabulated quadrupole moment Q (Stone, IAEA, INDC(NDS)-0833, 2021). A site's number counts its element's sites in the structure's order.", "Spin–orbit coupling is left out, which can move the gradients at and beside Pb and Sn. In our tests it moved some heavy elements' by next to nothing, and Bi's in Bi₂Se₃ by over half.", "We haven't compared a gradient at Pb with measurement, so the known error doesn't cover it.", "The remaining notes are on the crystal's structure and ground state.", "Without spin–orbit coupling, the gap in r²SCAN+rVV10 of a halide of Tl or Pb is typically about 10% too narrow.", "With spin–orbit coupling a gap in r²SCAN+rVV10 is usually too narrow, so it needn't be nearer the real one than the gap without."], "structure": {"cell": {"a": 4.338, "c": 56.693}, "sites": [["Pb", "3a", 0, 0, 0], ["Sn", "6c", 0, 0, 0.4448], ["Br", "6c", 0, 0, 0.0824], ["Br", "6c", 0, 0, 0.1928], ["Br", "6c", 0, 0, 0.3032]], "relaxed_in": "r²SCAN+rVV10", "starting_structure": "a calculated one from the Open Quantum Materials Database"}, "values": {"sites": {"Pb": {"Vzz_1e21_V_per_m2": 4.24, "asymmetry": 0.0}, "Sn": {"Vzz_1e21_V_per_m2": 2.22, "asymmetry": 0.0}, "Br1": {"Vzz_1e21_V_per_m2": -1.66, "asymmetry": 0.0, "Vzz_axis": "along c", "isotope": "79Br", "quadrupole_coupling_size_MHz": 12.4, "highest_NQR_line_MHz": 6.21}, "Br2": {"Vzz_1e21_V_per_m2": -1.77, "asymmetry": 0.0, "Vzz_axis": "along c", "isotope": "79Br", "quadrupole_coupling_size_MHz": 13.2, "highest_NQR_line_MHz": 6.62}, "Br3": {"Vzz_1e21_V_per_m2": -0.31, "asymmetry": 0.0, "Vzz_axis": "along c", "isotope": "79Br", "quadrupole_coupling_size_MHz": 2.33, "highest_NQR_line_MHz": 1.16}}}, "ground_state": {"method": "r²SCAN+rVV10", "program": "dft", "energy_above_hull_meV_per_atom": 49, "magnetic_order": "none"}, "notes_on_the_results": {"notes": ["By Löwdin's projections, Br1's p orbital along the axis of Vzz holds 1.80 electrons, and the two across it 1.77 each on average; Br2's p orbital along the axis of Vzz holds 1.80 electrons, and the two across it 1.77 each on average; Br3's p orbital along the axis of Vzz holds 1.80 electrons, and the two across it 1.78 each on average. These counts move charge from anions to cations, so they compare only between sites with like neighbours, and to about 0.03 electron. In our tests an imbalance of under 0.2 electron followed the gradient poorly."]}, "run_times": {"this_property": ["r²SCAN+rVV10 single point with electric field gradients (9 atoms, 169 k-points): 19 s on 4 vCPUs (Intel Xeon).", "r²SCAN+rVV10 single point (9 atoms, 169 k-points): 27 s on 4 vCPUs (Intel Xeon).", "Together these used 3.1 vCPU-minutes."]}}